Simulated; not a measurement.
{"formula": "ZnGa2S4", "space_group": "P-42m", "property": "point defect", "of": {"defect": "interstitial H"}, "method": {"name": "HSE06 supercell at one k-point, with the atoms held where r²SCAN left them after a search in PBEsol, and corrected for its size", "program": "VASP 6.6.1, with our DFT code for the band gap and the permittivities, and pydefect 0.10.1 for the correction", "known_error": "Hydrogen's levels were 0.09 eV from measured ones on average in eight semiconductors, though in wide gaps it came out deep where a shallow state is also seen."}, "notes": ["Charges from +1 to −1 were calculated, in a supercell of 56 atoms whose images lie 10.8 Å apart. There, at one mean-value k-point, away from Γ, VASP relaxed ten defect structures with PBEsol, and then, with r²SCAN, the best at each charge that the defect held. A relaxation stops, often at its first step in the second functional, once it is predicted to gain under 4 meV more in the first or 8 meV in the second, and that gain is counted. One that runs out of steps may have up to 50 meV left. The size correction (after Kumagai and Oba) uses a static permittivity of 8.5 to 9.1 by axis.", "Only its likeliest places were calculated, so a lower one may have been missed. Only the nearest neighbours are listed, so longer bonds may be left out.", "The remaining notes are on the crystal's structure and ground state.", "A real form can lie above another if it is made at high pressure or temperature. DFT can also misrank two forms, as r²SCAN puts rutile above anatase, and hcp Co above bcc.", "The gap in r²SCAN is typically 20 to 30% too narrow, by our tests."], "caution": "Some of these results are doubtful; see the notes after them.", "values": {"host_band_gap_eV": 3.17, "stable_charges": [1, -1], "transition_levels": [{"charges": "+1/-1", "above_valence_band_eV": 2.55, "below_conduction_band_eV": 0.63}]}, "structure": {"cell": {"a": 5.191, "c": 5.387}, "sites": [["Zn", "1a", 0, 0, 0], ["Ga", "2f", 0.5, 0, 0.5], ["S", "4n", 0.2621, 0.2621, 0.2453]], "relaxed_in": "r²SCAN", "starting_structure": "a calculated one from the Materials Project"}, "ground_state": {"method": "r²SCAN", "program": "our DFT code", "energy_above_hull_meV_per_atom": 9, "magnetic_order": "none"}, "notes_on_the_results": {"notes": ["VASP then ran HSE06 on four of the defect's structures and on the perfect cell, with the atoms held. Those are the states that were stable in r²SCAN or might become so, and the hybrid hasn't tested any other charge. The valence-band top is the perfect cell's highest level, moved by r²SCAN's step from its k-point to the true top, and the gap of 3.2 eV is HSE06's by our DFT code.", "As the Fermi level rises through the gap, the defect's charge goes from +1 to −1. (+1/−1) lies 2.55 eV above the valence-band top and 0.63 eV below the conduction-band bottom. It takes more than one electron at once (negative U), and there the charge 0 lies 0.58 eV higher by a hydrogen-like estimate.", "Counting from the valence-band top, the study from r²SCAN's energies, in the same gap, has (+1/−1) at 2.45 eV.", "At a charge of +1, it has 1 S at 1.39 Å. At a charge of −1, it has 2 Ga at 1.72 to 1.81 Å.", "HSE06 often makes so wide a gap too narrow, by a few tenths of an eV or, in the widest, by over 2 eV, so levels may lie further from one edge or both than is given, and one just inside the true gap may be missed.", "The remaining notes are on the crystal's structure and ground state.", "The crystal lies 9 meV per atom above another structure of this formula, one from the Materials Project in space group I-4."]}, "run_times": {"this_property": ["Our DFT code, r²SCAN single point (7 atoms, 54 k-points): 8 s on 4 vCPUs (Intel Xeon).", "Our DFT code, HSE06 single point with band energies, 2 runs (7 atoms, 54 k-points): 19 s (bands at 1 k-point) and 43 s (bands at 4 k-points) on 16 vCPUs (Intel Xeon).", "Our DFT code, r²SCAN single point with band energies (7 atoms, 128 k-points, bands at 4 k-points): 9 s on 4 vCPUs (Intel Xeon).", "Our DFT code, r²SCAN DFPT Γ-point phonons, permittivity and Born charges with their ground state (7 atoms, 96 k-points, further k-points of its own for the field's response): 44 s on 4 vCPUs (AMD EPYC 9R45).", "pydefect, finite-size charge corrections, 19 runs: 2 to 3 s each on 4 vCPUs, summing to 41 s.", "Its runs, timed or not, include those on the perfect crystal, and the semilocal search for the defect's structures."]}}